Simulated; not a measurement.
{"formula": "ZnNiP4O12", "space_group": "C2/c", "property": "surface energy and band edges", "of": {"face": "(1 0 0)", "terminations": ["O, with PO at 0.56 Å beneath it as cut", "O, with O at 0.26 Å and O at 0.42 Å beneath it as cut"]}, "method": {"name": "r²SCAN+U (U = 2.4 eV on Ni) on a slab, with HSE06 for the band edges that are marked so", "program": "dft", "known_error": "Magnets with a gap are untested, and on ten faces of other crystals ionisation energies were on average 0.8 eV too low in r²SCAN and 0.4 eV off in HSE06, and up to 1.7 and 1.1 too low. No slab in those tests had a U."}, "notes": ["The cut parts groups that share a corner in the crystal, and leaves the bridging O on only one of them. Such a face may bond again in a way that wasn't found, and lie much lower.", "The slab was started in the crystal's magnetic order, and no other was tried at the face.", "The band edges are the crystal's own, and leave out the face's states in the gap, which either side may hold.", "The moments are sizes, for each element's outermost atoms, however deep those lie. Each is within a sphere whose radius is about 0.4 of its atom's shortest bond, so a change in that bond at the face changes the value by that alone.", "The cut breaks 4.9 P–O (1.59 to 1.60 Å), 2.4 Ni–O (2.08 Å) and 2.4 Zn–O (2.13 Å) bonds per nm², for the two new faces together.", "The slab's two sides differ, so its energy and stress are their means, and any pair of numbers is in the order of the terminations.", "With a U, the d or f electrons at a face may have several states, and no other was sought.", "The slab is bare and stoichiometric. A learned potential (PET-OMat) chose its cut and starting positions, from which r²SCAN+U relaxed it, with its middle held. A reconstruction may have been missed.", "The remaining notes are on the crystal's structure and ground state.", "In our tests on oxides of divalent Mn or Ni, the gap in r²SCAN with a U was mostly too narrow, by up to 1.8 eV.", "r²SCAN+U can choose the wrong magnetic order, or give one to a crystal that really has none."], "caution": "Some of these results are doubtful; see the notes after them.", "structure": {"cell": {"a": 11.695, "b": 8.265, "c": 9.898, "beta": 118.53}, "sites": [["Zn", "4e", 0, 0.5514, 0.25], ["Ni", "4c", 0.25, 0.25, 0], ["P", "8f", 0.01, 0.2374, 0.4777], ["P", "8f", 0.1966, 0.0071, 0.6981], ["O", "8f", 0.034, 0.3808, 0.4074], ["O", "8f", 0.0498, 0.2563, 0.9174], ["O", "8f", 0.0749, 0.1093, 0.1536], ["O", "8f", 0.1447, 0.1433, 0.5677], ["O", "8f", 0.2019, 0.4148, 0.8232], ["O", "8f", 0.2344, 0.0749, 0.8508]], "relaxed_in": "r²SCAN+U (U = 2.4 eV on Ni)", "starting_structure": "a calculated one from the Materials Project", "slab": {"atoms": 108, "thickness_A": 15.4, "surface_cell": {"a": 8.26, "b": 9.9, "gamma": 90.0}}}, "values": {"mean_surface_energy_J_per_m2": 0.8, "ionisation_energy_eV": [9.06, 9.16], "electron_affinity_eV": [4.16, 4.26], "ionisation_energy_hse06_eV": [9.78, 9.87], "electron_affinity_hse06_eV": [3.64, 3.73], "filled_surface_states_above_valence_top_eV": 0.47, "empty_surface_states_below_conduction_bottom_eV": 0.69, "mean_tensile_surface_stress_averaged_over_directions_N_per_m": 1.9, "outer_atoms_move_out_from_slab_middle_A": [{"O": 0.84}, {"O": -0.3}], "moment_within_spheres_of_topmost_atoms_μB": [{"Ni": 1.72}, {"Ni": 1.73}], "their_moment_within_spheres_in_the_crystal_μB": [{"Ni": 1.74}, {"Ni": 1.74}]}, "ground_state": {"method": "r²SCAN+U", "program": "dft", "energy_above_hull_meV_per_atom": 2, "magnetic_order": "antiferromagnetic"}, "notes_on_the_results": {"notes": ["Relaxing moves O atoms by up to 2.4 Å, so the values are of a face that has rearranged, and may no longer end as it was cut.", "Another cut of this face gives 0.86 J/m²."]}, "run_times": {"this_property": ["The learned potential PET-OMat, first guess at the structure, which DFT may not use (36 atoms): 15 s on 4 vCPUs (AMD EPYC).", "The learned potential PET-OMat, screening and relaxations of candidate slabs, 5 runs: from 1.9 min (at most 96 atoms, 1 face) to 17 min (at most 200 atoms, 10 faces) on 16 vCPUs (AMD EPYC), summing to 36 min.", "r²SCAN+U single point, 21 runs (spin-polarised): from 17 s (36 atoms, 36 k-points) to 3.4 min (108 atoms, 9 k-points, cell with vacuum) on 16 vCPUs (AMD EPYC), summing to 32 min.", "r²SCAN+U single point (108 atoms, 48 k-points, spin-polarised, cell with vacuum): 7.2 min on 32 vCPUs (AMD EPYC).", "r²SCAN+U relaxation in a fixed cell, 8 runs (spin-polarised, cell with vacuum): from 65 s (72 atoms, 4 k-points, 7 steps) to 4.5 min (108 atoms, 9 k-points, 10 steps) on 16 vCPUs (AMD EPYC), summing to 17 min.", "r²SCAN+U single point with band energies, 6 runs (spin-polarised): from 15 s (36 atoms, 16 k-points, bands at 1 k-point) to 5.4 min (108 atoms, 9 k-points, bands at 17 k-points, cell with vacuum) on 16 vCPUs (AMD EPYC), summing to 19 min.", "HSE06 single point with band energies (36 atoms, 16 k-points, bands at 1 k-point, spin-polarised): 71 s on 16 vCPUs (AMD EPYC).", "HSE06 single point, 4 runs (72 atoms, 4 k-points, spin-polarised, cell with vacuum): 2.7 to 4.6 min each on 16 vCPUs (AMD EPYC), summing to 15 min.", "Together these used 36 vCPU-hours.", "These runs were for 5 cuts of its faces together."]}}